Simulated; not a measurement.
{"formula": "Ag2AuGeSe4", "space_group": "I-4", "property": "Mössbauer parameters", "of": {"nucleus": "197Au"}, "method": {"name": "r²SCAN+rVV10", "program": "dft", "known_error": "Those of linear gold(I) were 11 to 38% too small, and those of square-planar gold(III) up to 1.9 mm/s off, most of all where the measured one is near zero."}, "notes": ["Spin–orbit coupling is left out, which can move the gradients at and beside Au. In our tests it moved some heavy elements' by next to nothing, and Bi's in Bi₂Se₃ by over half."], "values": {"sites": {"Au": {"isomer_shift_mm_per_s": null, "quadrupole_splitting_mm_per_s": -0.39, "Vzz_1e21_V_per_m2": -3.68, "asymmetry": 0, "Vzz_axis": "along c"}}}, "structure": {"cell": {"a": 5.883, "c": 11.592}, "sites": [["Ag", "2a", 0, 0, 0], ["Ag", "2c", 0, 0.5, 0.25], ["Au", "2b", 0, 0, 0.5], ["Ge", "2d", 0, 0.5, 0.75], ["Se", "8g", 0.231, 0.2638, 0.6302]], "relaxed_in": "r²SCAN+rVV10", "starting_structure": "a calculated one from the Alexandria database"}, "ground_state": {"method": "r²SCAN+rVV10", "program": "dft", "energy_above_hull_meV_per_atom": 92, "magnetic_order": "none"}, "notes_on_the_results": {"notes": ["The parameters are for atoms at rest. Velocities are for the γ ray of 77.3 keV. The splitting has the sign of eQVzz, for the ground level's tabulated quadrupole moment Q of +547 mb (Stone, IAEA, INDC(NDS)-0833, 2021).", "At Au the isomer shift comes out as −1.07 mm/s.", "By Löwdin's projections in the DFT code, Au's d orbitals hold 9.69 electrons, and dxy + dx²−y² − (dxz + dyz)/2 − dz² is +0.01, with z along the axis of Vzz. These counts move charge from anions to cations, so they compare only between sites with like neighbours, and to about 0.03 electron. A positive imbalance makes Vzz more positive, but uneven p orbitals, which aren't counted, often outweigh it.", "The isomer shift is against a source in Pt, from the density at the nucleus by a straight line that is fitted to the measured shifts of 12 sites. It misses those by nearly a fifth of their range, so the shift isn't given as a value."]}, "run_times": {"this_property": ["r²SCAN+rVV10 single point with electric field gradients (8 atoms, 2,000 k-points): 3.1 min on 4 vCPUs (Intel Xeon).", "r²SCAN+rVV10 single point with electric field gradients on a coarser k-mesh as a check (8 atoms, 972 k-points): 2.8 min on 4 vCPUs (Intel Xeon).", "r²SCAN+rVV10 single point (8 atoms, 432 k-points): 55 s on 4 vCPUs (AMD EPYC).", "Together these used 27 vCPU-minutes."]}}